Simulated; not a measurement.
{"formula": "Cs2NpI4Cl2", "space_group": "C2/m", "property": "Mössbauer parameters", "of": {"nucleus": "237Np"}, "method": {"name": "r²SCAN", "program": "dft", "known_error": "In our tests its isomer shifts missed 6 measured ones by 6 mm/s on average, of a range of 92."}, "notes": ["The parameters are for atoms at rest. They are calculated with harder PAW data than usual. Velocities are for the γ ray of 59.54 keV. They are calculated without the U, on the structure and in the magnetic order that r²SCAN+U gave. The coupling is eQVzz, for the ground level's tabulated quadrupole moment Q of +3886 mb (Stone, IAEA, INDC(NDS)-0833, 2021).", "The isomer shift is against NpAl₂, from the density at the nucleus by a straight line that is fitted to the measured shifts of 6 sites. So few sites, of which only one is in a metal, make the known error itself unsure. The one of Np(VI) was missed by 16 mm/s when it was left out of the fit. We haven't compared this nucleus's calculated couplings with measured ones.", "Spin–orbit coupling is left out, which can move the gradients at and beside Np and I. In our tests it moved some heavy elements' by next to nothing, and Bi's in Bi₂Se₃ by over half.", "The gradients are those of the magnetic state, whose order, uneven filling of the orbitals or slight distortion can give a site a gradient or an asymmetry that the structure's symmetry forbids.", "The remaining notes are on the crystal's structure and ground state.", "The ground state's moments on neptunium are the spins alone, without the orbital moments that spin–orbit coupling brings. The real moments on neptunium, and their order, may be quite different, or they may vanish.", "r²SCAN+U can choose the wrong magnetic order, or give one to a crystal that really has none."], "caution": "The crystal's structure or ground state is in some doubt; see the notes after the results.", "structure": {"cell": {"a": 13.666, "b": 8.477, "c": 6.829, "beta": 98.2}, "sites": [["Cs", "4i", 0.3393, 0, 0.7036], ["Np", "2a", 0, 0, 0], ["I", "8j", 0.101, 0.2538, 0.7907], ["Cl", "4i", 0.1478, 0, 0.281]], "relaxed_in": "r²SCAN+U (U = 1 eV on Np)", "starting_structure": "a calculated one from the Alexandria database"}, "values": {"sites": {"Np": {"isomer_shift_mm_per_s": -1, "quadrupole_coupling_mm_per_s": null}}}, "ground_state": {"method": "r²SCAN+U", "program": "dft", "energy_above_hull_meV_per_atom": 23, "magnetic_order": "antiferromagnetic"}, "notes_on_the_results": {"notes": ["At Np the calculation gives a quadrupole coupling eQVzz of −56.78 mm/s, from Vzz = −29.0 towards a neighbouring Cl and η = 0.02, with Vzz in 10²¹ V/m².", "No quadrupole coupling is given as a value, since the f shell may be partly filled, and this calculation can't be relied on for which of its orbitals are filled.", "No hyperfine field is given, since at Np it usually comes mostly from the 5f electrons' orbital moment, which needs spin–orbit coupling.", "The remaining notes are on the crystal's structure and ground state.", "The electrons with a U may settle in several states, and this is the lowest that a search found in this cell."]}, "run_times": {"this_property": ["r²SCAN single point, 2 runs (18 atoms, spin-polarised): 58 s (12 k-points) and 2.2 min (60 k-points) on 16 vCPUs (Intel Xeon).", "r²SCAN single point with electric field gradients (18 atoms, 60 k-points, spin-polarised, 800 eV cutoff): 12 min on 16 vCPUs (Intel Xeon).", "Together these used 3.9 vCPU-hours."]}}